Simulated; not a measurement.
{"material": "β-Al₀.₂₅Ga₁.₇₅O₃/β-Ga₂O₃ on β-Al₀.₇₅Ga₁.₂₅O₃(010)", "family": "junctions of β-Ga₂O₃'s alloys", "design": {"substrate": "beta-Al0.75Ga1.25O3", "face": "010", "first": "beta-Al0.25Ga1.75O3", "second": "beta-Ga2O3"}, "junction": "β-Al₀.₂₅Ga₁.₇₅O₃/β-Ga₂O₃ on β-Al₀.₇₅Ga₁.₂₅O₃(010)", "structure": "β-gallia", "substrate": "β-Al₀.₇₅Ga₁.₂₅O₃", "face": "(010)", "method": {"program": "dft", "version": "0.2.0 for most permittivities and relaxations of superlattices", "settings": "PAW at 520 eV. Each layer is relaxed in r²SCAN as a strained bulk crystal. Its band edges are those of a dielectric-dependent hybrid, which is PBE0 with its share of exact exchange set once to the inverse of the layer's electronic permittivity in r²SCAN. r²SCAN adds the shifts from a finer k-mesh and from spin–orbit coupling. The potentials at the atoms of an r²SCAN superlattice line up the two layers, whose middles are held while the interfaces relax, and the barriers are the mean of its two interfaces'."}, "check_against_measurements": {"summary": "The barrier for electrons was compared with 10 measured junctions of β-(Al,Ga)₂O₃ on β-Ga₂O₃ (Bhuiyan et al., 2020, 2021 and 2023; Wakabayashi et al., 2018), each a valence offset from photoemission plus measured gaps, with up to 52% Al, which was rounded to eighths. Its mean error was 0.07 eV in a value and 0.12 eV in a change between two junctions, but nine of the ten come from one laboratory and are uncertain by 0.15 to 0.2 eV, and four are on (100), which isn't offered here since its calculated value depends by up to 0.2 eV on where the alloy's cell is cut. The barrier for holes, on which the type of alignment rests, failed its check, and the face's effect, alloys with In or more Al, other substrates and the gaps are unchecked.", "properties": {"barrier for electrons": {"bar": "met", "least_change_taken_as_resolved": "0.2 eV"}}, "failed": {"barrier for holes": "an error in a change of 0.133 eV, against a bar of 0.06 and 0.125 for predicting no change"}}, "warnings": "An alloy is one small ordered cell, the interfaces are undoped, and the atoms don't vibrate. Whether a layer could be grown, or would relax its strain, separate or take another structure, is untested.", "definitions": "The barrier for electrons is the second layer's conduction edge less the first's, and that for holes is the first's valence edge less the second's. Of the four methods, the last is the result, and the only one that the check against measurements speaks of. The substrate only sets the lattice in the plane. Strain is positive under tension, against a lattice that in an alloy is interpolated linearly between calculated ones.", "barriers_from_the_first_layer_into_the_second_eV": {"r²SCAN": {"electrons": -0.228, "holes": 0.078}, "HSE06": {"electrons": -0.216, "holes": 0.074}, "dielectric-dependent hybrid": {"electrons": -0.245, "holes": 0.025}, "that hybrid with spin–orbit coupling": {"electrons": -0.245, "holes": 0.025}}, "calculated_alignment": "between straddling and staggered, as one barrier is under 0.1 eV", "layers": [{"material": "β-Al₀.₂₅Ga₁.₇₅O₃", "is_an_ordered_model_of_an_alloy": true, "strains_along_the_cell_vectors_in_the_plane_percent": [-0.81, -0.92], "principal_strains_in_the_plane_percent": [-0.95, -0.8], "strain_along_the_growth_percent": 0.35, "mean_bonds_A": {"Al–O": 1.937, "Ga–O": 1.987, "Ga–O in tetrahedra": 1.837}, "electronic_permittivity_r2scan": 3.65, "share_of_exact_exchange": 0.274, "orbitals_of_the_edges_r2scan": {"valence": {"O 2p": 0.984, "Ga 3d": 0.012}, "conduction": {"O 2s": 0.318, "O 2p": 0.027, "Al 3s": 0.039, "Ga 4s": 0.606, "Ga 4p": 0.009}}, "gap_eV": {"r²SCAN": 3.311, "HSE06": 4.453, "dielectric-dependent hybrid": 5.424, "that hybrid with spin–orbit coupling": 5.424}, "structure_before_relaxing_A": {"symbols": ["O", "O", "O", "O", "O", "O", "O", "O", "O", "O", "O", "O", "Al", "Ga", "Ga", "Ga", "Ga", "Ga", "Ga", "Ga"], "cell": [[5.738, 0.0, 0.0], [-2.903396, 11.732079, 0.0], [0.0, 0.0, 3.039041]], "positions": [[0.15212, 1.935793, 0.0], [2.728206, 2.02965, 0.0], [0.034582, 5.819111, 0.0], [2.800022, 5.912968, 0.0], [0.106397, 9.70243, 0.0], [2.682484, 9.796286, 0.0], [4.25172, 0.046928, 1.51952], [1.558095, 3.83639, 1.51952], [4.134182, 3.930247, 1.51952], [-1.299578, 7.801833, 1.51952], [1.276508, 7.895689, 1.51952], [-1.417117, 11.685151, 1.51952], [2.949113, 3.988907, 0.0], [-0.114509, 7.743172, 0.0], [1.337189, 1.877133, 1.51952], [1.497415, 9.854947, 1.51952], [4.300404, 1.055887, 0.0], [-1.4658, 10.676192, 0.0], [-0.014102, 4.810153, 1.51952], [2.848706, 6.921927, 1.51952]]}, "structure_after_relaxing_A": {"symbols": ["O", "O", "O", "O", "O", "O", "O", "O", "O", "O", "O", "O", "Al", "Ga", "Ga", "Ga", "Ga", "Ga", "Ga", "Ga"], "cell": [[5.738, 0.0, 0.0], [-2.903396, 11.732079, 0.0], [0.0, 0.0, 3.033523]], "positions": [[0.150831, 1.986139, 0.0], [2.74504, 2.091732, 0.0], [0.018194, 5.799113, 0.0], [2.810382, 5.839872, 0.0], [0.112684, 9.698446, 0.0], [2.696232, 9.793895, 0.0], [4.266268, 0.055815, 1.516762], [1.597789, 3.863208, 1.516762], [4.080465, 3.94175, 1.516762], [-1.322211, 7.789975, 1.516762], [1.275036, 7.873872, 1.516762], [-1.41569, 11.71517, 1.516762], [2.940242, 3.997435, 0.0], [-0.121284, 7.711579, 0.0], [1.355335, 1.89736, 1.516762], [1.501309, 9.857779, 1.516762], [4.302253, 1.084507, 0.0], [-1.454451, 10.683296, 0.0], [-0.029918, 4.768587, 1.516762], [2.837533, 6.871264, 1.516762]]}}, {"material": "β-Ga₂O₃", "is_an_ordered_model_of_an_alloy": false, "strains_along_the_cell_vectors_in_the_plane_percent": [-1.22, -1.37], "principal_strains_in_the_plane_percent": [-1.43, -1.21], "strain_along_the_growth_percent": 0.84, "mean_bonds_A": {"Ga–O": 1.988, "Ga–O in tetrahedra": 1.836}, "electronic_permittivity_r2scan": 3.75, "share_of_exact_exchange": 0.267, "orbitals_of_the_edges_r2scan": {"valence": {"O 2p": 0.985, "Ga 3d": 0.013}, "conduction": {"O 2s": 0.324, "O 2p": 0.011, "Ga 4s": 0.658, "Ga 4p": 0.007}}, "gap_eV": {"r²SCAN": 3.161, "HSE06": 4.311, "dielectric-dependent hybrid": 5.204, "that hybrid with spin–orbit coupling": 5.204}, "structure_before_relaxing_A": {"symbols": ["O", "O", "O", "O", "O", "O", "O", "O", "O", "O", "O", "O", "Ga", "Ga", "Ga", "Ga", "Ga", "Ga", "Ga", "Ga"], "cell": [[5.738, 0.0, 0.0], [-2.903396, 11.732079, 0.0], [0.0, 0.0, 3.063247]], "positions": [[0.15212, 1.935793, 0.0], [2.728206, 2.02965, 0.0], [0.034582, 5.819111, 0.0], [2.800022, 5.912968, 0.0], [0.106397, 9.70243, 0.0], [2.682484, 9.796286, 0.0], [4.25172, 0.046928, 1.531623], [1.558095, 3.83639, 1.531623], [4.134182, 3.930247, 1.531623], [-1.299578, 7.801833, 1.531623], [1.276508, 7.895689, 1.531623], [-1.417117, 11.685151, 1.531623], [2.949113, 3.988907, 0.0], [-0.114509, 7.743172, 0.0], [1.337189, 1.877133, 1.531623], [1.497415, 9.854947, 1.531623], [4.300404, 1.055887, 0.0], [-1.4658, 10.676192, 0.0], [-0.014102, 4.810153, 1.531623], [2.848706, 6.921927, 1.531623]]}, "structure_after_relaxing_A": {"symbols": ["O", "O", "O", "O", "O", "O", "O", "O", "O", "O", "O", "O", "Ga", "Ga", "Ga", "Ga", "Ga", "Ga", "Ga", "Ga"], "cell": [[5.738, 0.0, 0.0], [-2.903396, 11.732079, 0.0], [0.0, 0.0, 3.06445]], "positions": [[0.144521, 1.948609, 0.0], [2.720323, 2.024743, 0.0], [0.021279, 5.822645, 0.0], [2.813325, 5.909434, 0.0], [0.114281, 9.707337, 0.0], [2.690083, 9.783471, 0.0], [4.265023, 0.043394, 1.532225], [1.565979, 3.841297, 1.532225], [4.141781, 3.917431, 1.532225], [-1.307177, 7.814649, 1.532225], [1.268624, 7.890783, 1.532225], [-1.430419, 11.688685, 1.532225], [2.953961, 3.995037, 0.0], [-0.119357, 7.737042, 0.0], [1.332341, 1.871003, 1.532225], [1.502263, 9.861077, 1.532225], [4.296075, 1.054039, 0.0], [-1.461471, 10.67804, 0.0], [-0.009773, 4.812001, 1.532225], [2.844377, 6.920079, 1.532225]]}}], "superlattice": {"thicknesses_A": {"β-Al₀.₂₅Ga₁.₇₅O₃": 10.6, "β-Ga₂O₃": 10.7}, "atoms_held": [2, 5, 9, 12, 16, 19, 22, 25, 29, 32, 36, 39, 44, 47, 50, 53, 58, 61, 64, 67, 71, 74, 78, 81, 85, 88, 93, 96, 100, 103, 107, 110, 113, 116, 121, 124, 127, 130, 135, 138], "structure_before_relaxing_A": {"symbols": ["O", "O", "O", "O", "O", "O", "O", "O", "O", "O", "O", "O", "O", "O", "O", "O", "O", "O", "O", "O", "O", "O", "O", "O", "O", "O", "O", "O", "O", "O", "O", "O", "O", "O", "O", "O", "O", "O", "O", "O", "O", "O", "Al", "Al", "Al", "Al", "Ga", "Ga", "Ga", "Ga", "Ga", "Ga", "Ga", "Ga", "Ga", "Ga", "Ga", "Ga", "Ga", "Ga", "Ga", "Ga", "Ga", "Ga", "Ga", "Ga", "Ga", "Ga", "Ga", "Ga", "O", "O", "O", "O", "O", "O", "O", "O", "O", "O", "O", "O", "O", "O", "O", "O", "O", "O", "O", "O", "O", "O", "O", "O", "O", "O", "O", "O", "O", "O", "O", "O", "O", "O", "O", "O", "O", "O", "O", "O", "O", "O", "Ga", "Ga", "Ga", "Ga", "Ga", "Ga", "Ga", "Ga", "Ga", "Ga", "Ga", "Ga", "Ga", "Ga", "Ga", "Ga", "Ga", "Ga", "Ga", "Ga", "Ga", "Ga", "Ga", "Ga", "Ga", "Ga", "Ga", "Ga"], "cell": [[5.738, 0.0, 0.0], [-2.903396, 11.732079, 0.0], [0.0, 0.0, 21.342906]], "positions": [[0.150831, 1.986139, -0.0], [0.150831, 1.986139, 3.033523], [0.150831, 1.986139, 6.067046], [0.150831, 1.986139, 9.100569], [2.74504, 2.091732, 3.033523], [2.74504, 2.091732, 6.067046], [2.74504, 2.091732, 9.100569], [0.018194, 5.799113, -0.0], [0.018194, 5.799113, 3.033523], [0.018194, 5.799113, 6.067046], [0.018194, 5.799113, 9.100569], [2.810382, 5.839872, 3.033523], [2.810382, 5.839872, 6.067046], [2.810382, 5.839872, 9.100569], [0.112684, 9.698446, -0.0], [0.112684, 9.698446, 3.033523], [0.112684, 9.698446, 6.067046], [0.112684, 9.698446, 9.100569], [2.696232, 9.793895, 3.033523], [2.696232, 9.793895, 6.067046], [2.696232, 9.793895, 9.100569], [4.266268, 0.055815, 1.516762], [4.266268, 0.055815, 4.550285], [4.266268, 0.055815, 7.583808], [1.597789, 3.863208, 1.516762], [1.597789, 3.863208, 4.550285], [1.597789, 3.863208, 7.583808], [1.597789, 3.863208, 10.617331], [4.080465, 3.94175, 1.516762], [4.080465, 3.94175, 4.550285], [4.080465, 3.94175, 7.583808], [-1.322211, 7.789975, 1.516762], [-1.322211, 7.789975, 4.550285], [-1.322211, 7.789975, 7.583808], [-1.322211, 7.789975, 10.617331], [1.275036, 7.873872, 1.516762], [1.275036, 7.873872, 4.550285], [1.275036, 7.873872, 7.583808], [-1.41569, 11.71517, 1.516762], [-1.41569, 11.71517, 4.550285], [-1.41569, 11.71517, 7.583808], [-1.41569, 11.71517, 10.617331], [2.940242, 3.997435, -0.0], [2.940242, 3.997435, 3.033523], [2.940242, 3.997435, 6.067046], [2.940242, 3.997435, 9.100569], [-0.121284, 7.711579, 3.033523], [-0.121284, 7.711579, 6.067046], [-0.121284, 7.711579, 9.100569], [1.355335, 1.89736, 1.516762], [1.355335, 1.89736, 4.550285], [1.355335, 1.89736, 7.583808], [1.501309, 9.857779, 1.516762], [1.501309, 9.857779, 4.550285], [1.501309, 9.857779, 7.583808], [1.501309, 9.857779, 10.617331], [4.302253, 1.084507, -0.0], [4.302253, 1.084507, 3.033523], [4.302253, 1.084507, 6.067046], [4.302253, 1.084507, 9.100569], [-1.454451, 10.683296, 3.033523], [-1.454451, 10.683296, 6.067046], [-1.454451, 10.683296, 9.100569], [-0.029918, 4.768587, 1.516762], [-0.029918, 4.768587, 4.550285], [-0.029918, 4.768587, 7.583808], [2.837533, 6.871264, 1.516762], [2.837533, 6.871264, 4.550285], [2.837533, 6.871264, 7.583808], [2.837533, 6.871264, 10.617331], [0.144521, 1.948609, 12.149556], [0.144521, 1.948609, 15.214006], [0.144521, 1.948609, 18.278456], [2.720323, 2.024743, 12.149556], [2.720323, 2.024743, 15.214006], [2.720323, 2.024743, 18.278456], [2.720323, 2.024743, 0.0], [0.021279, 5.822645, 12.149556], [0.021279, 5.822645, 15.214006], [0.021279, 5.822645, 18.278456], [2.813325, 5.909434, 12.149556], [2.813325, 5.909434, 15.214006], [2.813325, 5.909434, 18.278456], [2.813325, 5.909434, 0.0], [0.114281, 9.707337, 12.149556], [0.114281, 9.707337, 15.214006], [0.114281, 9.707337, 18.278456], [2.690083, 9.783471, 12.149556], [2.690083, 9.783471, 15.214006], [2.690083, 9.783471, 18.278456], [2.690083, 9.783471, 0.0], [4.265023, 0.043394, 10.617331], [4.265023, 0.043394, 13.681781], [4.265023, 0.043394, 16.746231], [4.265023, 0.043394, 19.81068], [1.565979, 3.841297, 13.681781], [1.565979, 3.841297, 16.746231], [1.565979, 3.841297, 19.81068], [4.141781, 3.917431, 10.617331], [4.141781, 3.917431, 13.681781], [4.141781, 3.917431, 16.746231], [4.141781, 3.917431, 19.81068], [-1.307177, 7.814649, 13.681781], [-1.307177, 7.814649, 16.746231], [-1.307177, 7.814649, 19.81068], [1.268624, 7.890783, 10.617331], [1.268624, 7.890783, 13.681781], [1.268624, 7.890783, 16.746231], [1.268624, 7.890783, 19.81068], [-1.430419, 11.688685, 13.681781], [-1.430419, 11.688685, 16.746231], [-1.430419, 11.688685, 19.81068], [2.953961, 3.995037, 12.149556], [2.953961, 3.995037, 15.214006], [2.953961, 3.995037, 18.278456], [-0.119357, 7.737042, 12.149556], [-0.119357, 7.737042, 15.214006], [-0.119357, 7.737042, 18.278456], [-0.119357, 7.737042, 0.0], [1.332341, 1.871003, 10.617331], [1.332341, 1.871003, 13.681781], [1.332341, 1.871003, 16.746231], [1.332341, 1.871003, 19.81068], [1.502263, 9.861077, 13.681781], [1.502263, 9.861077, 16.746231], [1.502263, 9.861077, 19.81068], [4.296075, 1.054039, 12.149556], [4.296075, 1.054039, 15.214006], [4.296075, 1.054039, 18.278456], [-1.461471, 10.67804, 12.149556], [-1.461471, 10.67804, 15.214006], [-1.461471, 10.67804, 18.278456], [-1.461471, 10.67804, 0.0], [-0.009773, 4.812001, 10.617331], [-0.009773, 4.812001, 13.681781], [-0.009773, 4.812001, 16.746231], [-0.009773, 4.812001, 19.81068], [2.844377, 6.920079, 13.681781], [2.844377, 6.920079, 16.746231], [2.844377, 6.920079, 19.81068]]}, "structure_after_relaxing_A": {"symbols": ["O", "O", "O", "O", "O", "O", "O", "O", "O", "O", "O", "O", "O", "O", "O", "O", "O", "O", "O", "O", "O", "O", "O", "O", "O", "O", "O", "O", "O", "O", "O", "O", "O", "O", "O", "O", "O", "O", "O", "O", "O", "O", "Al", "Al", "Al", "Al", "Ga", "Ga", "Ga", "Ga", "Ga", "Ga", "Ga", "Ga", "Ga", "Ga", "Ga", "Ga", "Ga", "Ga", "Ga", "Ga", "Ga", "Ga", "Ga", "Ga", "Ga", "Ga", "Ga", "Ga", "O", "O", "O", "O", "O", "O", "O", "O", "O", "O", "O", "O", "O", "O", "O", "O", "O", "O", "O", "O", "O", "O", "O", "O", "O", "O", "O", "O", "O", "O", "O", "O", "O", "O", "O", "O", "O", "O", "O", "O", "O", "O", "Ga", "Ga", "Ga", "Ga", "Ga", "Ga", "Ga", "Ga", "Ga", "Ga", "Ga", "Ga", "Ga", "Ga", "Ga", "Ga", "Ga", "Ga", "Ga", "Ga", "Ga", "Ga", "Ga", "Ga", "Ga", "Ga", "Ga", "Ga"], "cell": [[5.738, 0.0, 0.0], [-2.903396, 11.732079, 0.0], [0.0, 0.0, 21.342906]], "positions": [[0.152586, 1.958836, -0.008713], [0.152547, 1.979464, 3.029066], [0.150831, 1.986139, 6.067046], [0.152255, 1.965243, 9.101443], [2.745186, 2.092047, 3.029499], [2.74504, 2.091732, 6.067046], [2.742889, 2.083929, 9.097757], [0.021399, 5.815336, -0.002538], [0.018497, 5.800308, 3.0323], [0.018194, 5.799113, 6.067046], [0.023375, 5.814265, 9.096332], [2.807738, 5.841369, 3.030221], [2.810382, 5.839872, 6.067046], [2.811065, 5.846092, 9.106868], [0.111838, 9.700873, -0.009941], [0.112233, 9.697508, 3.032065], [0.112684, 9.698446, 6.067046], [0.113034, 9.702197, 9.10362], [2.694288, 9.796637, 3.030474], [2.696232, 9.793895, 6.067046], [2.694067, 9.791604, 9.10762], [4.262418, 0.052893, 1.509871], [4.266268, 0.055815, 4.550285], [4.265325, 0.054679, 7.58436], [1.592243, 3.861864, 1.51167], [1.597789, 3.863208, 4.550285], [1.595696, 3.862884, 7.583536], [1.581879, 3.851153, 10.576], [4.077093, 3.949887, 1.518376], [4.080465, 3.94175, 4.550285], [4.079465, 3.946364, 7.578174], [-1.323276, 7.791694, 1.511874], [-1.322211, 7.789975, 4.550285], [-1.322879, 7.793024, 7.584532], [-1.31499, 7.800356, 10.624795], [1.275328, 7.877769, 1.511703], [1.275036, 7.873872, 4.550285], [1.275923, 7.877586, 7.584476], [-1.414676, 11.707155, 1.509372], [-1.41569, 11.71517, 4.550285], [-1.415752, 11.709462, 7.586595], [-1.420655, 11.702336, 10.630629], [2.932238, 3.995666, 0.010739], [2.939204, 3.997216, 3.03575], [2.940242, 3.997435, 6.067046], [2.932608, 3.99472, 9.083321], [-0.122307, 7.714093, 3.030778], [-0.121284, 7.711579, 6.067046], [-0.120578, 7.723353, 9.101197], [1.353852, 1.888967, 1.509177], [1.355335, 1.89736, 4.550285], [1.355108, 1.890412, 7.585535], [1.502598, 9.85862, 1.510347], [1.501309, 9.857779, 4.550285], [1.50241, 9.859894, 7.585311], [1.501756, 9.859218, 10.628346], [4.295901, 1.075755, -0.013365], [4.301136, 1.080428, 3.028976], [4.302253, 1.084507, 6.067046], [4.297279, 1.078162, 9.10638], [-1.454372, 10.682798, 3.031333], [-1.454451, 10.683296, 6.067046], [-1.456983, 10.681767, 9.106814], [-0.032312, 4.776322, 1.511215], [-0.029918, 4.768587, 4.550285], [-0.030931, 4.772772, 7.585567], [2.836547, 6.872108, 1.511141], [2.837533, 6.871264, 4.550285], [2.837303, 6.873152, 7.584167], [2.840461, 6.893559, 10.615092], [0.14414, 1.967068, 12.151086], [0.144521, 1.948609, 15.214006], [0.143809, 1.962319, 18.280259], [2.724006, 2.032425, 12.149158], [2.720323, 2.024743, 15.214006], [2.723505, 2.032975, 18.281263], [2.742364, 2.083813, -0.004338], [0.015204, 5.806844, 12.145788], [0.021279, 5.822645, 15.214006], [0.013459, 5.808107, 18.286384], [2.811702, 5.902207, 12.157374], [2.813325, 5.909434, 15.214006], [2.810383, 5.903422, 18.273522], [2.809535, 5.847846, -0.01438], [0.11345, 9.702984, 12.151911], [0.114281, 9.707337, 15.214006], [0.113255, 9.702585, 18.279871], [2.691709, 9.789318, 12.156324], [2.690083, 9.783471, 15.214006], [2.690042, 9.790047, 18.276049], [2.692514, 9.791171, -0.014768], [4.266017, 0.049489, 10.62617], [4.265759, 0.044169, 13.682812], [4.265023, 0.043394, 16.746231], [4.262036, 0.049028, 19.807504], [1.568622, 3.841417, 13.68068], [1.565979, 3.841297, 16.746231], [1.57793, 3.850063, 19.857461], [4.110288, 3.931548, 10.561787], [4.142151, 3.913032, 13.677341], [4.141781, 3.917431, 16.746231], [4.10802, 3.932979, 19.870571], [-1.305866, 7.811367, 13.682231], [-1.307177, 7.814649, 16.746231], [-1.314476, 7.800205, 19.808739], [1.272347, 7.882526, 10.624929], [1.26859, 7.888327, 13.68177], [1.268624, 7.890783, 16.746231], [1.271643, 7.882361, 19.807822], [-1.429142, 11.694147, 13.684904], [-1.430419, 11.688685, 16.746231], [-1.42098, 11.700755, 19.804114], [2.963935, 3.995881, 12.132408], [2.953961, 3.995037, 15.214006], [2.962949, 3.996766, 18.294614], [-0.120131, 7.724911, 12.149514], [-0.119357, 7.737042, 15.214006], [-0.121376, 7.727035, 18.281554], [-0.121808, 7.724406, -0.006344], [1.342511, 1.884413, 10.626408], [1.334072, 1.877892, 13.683622], [1.332341, 1.871003, 16.746231], [1.341051, 1.883947, 19.807682], [1.501409, 9.859609, 13.683553], [1.502263, 9.861077, 16.746231], [1.501231, 9.859107, 19.804955], [4.300991, 1.059605, 12.155325], [4.296075, 1.054039, 15.214006], [4.299463, 1.056898, 18.276017], [-1.458074, 10.680392, 12.155945], [-1.461471, 10.67804, 15.214006], [-1.458672, 10.678715, 18.278398], [-1.458039, 10.681826, -0.012939], [-0.019618, 4.789404, 10.614792], [-0.008955, 4.807256, 13.683907], [-0.009773, 4.812001, 16.746231], [-0.021437, 4.792235, 19.819753], [2.844905, 6.918408, 13.682836], [2.844377, 6.920079, 16.746231], [2.840268, 6.894519, 19.818251]]}}, "run_times": ["r²SCAN relaxation of a strained layer in the DFT code (20 atoms): 25 s on 16 vCPUs (AMD EPYC).", "r²SCAN bands and permittivity of a strained layer in the DFT code (20 atoms): 152 s on 16 vCPUs (AMD EPYC).", "r²SCAN, HSE06, dielectric-dependent hybrid and spin–orbit levels of a strained layer in the DFT code (20 atoms): 71 s on 16 vCPUs (AMD EPYC).", "r²SCAN relaxation of a strained layer in the DFT code (20 atoms): 20 s on 16 vCPUs (AMD EPYC).", "r²SCAN bands and permittivity of a strained layer in the DFT code (20 atoms): 316 s on 16 vCPUs (AMD EPYC).", "r²SCAN, HSE06, dielectric-dependent hybrid and spin–orbit levels of a strained layer in the DFT code (20 atoms): 64 s on 16 vCPUs (AMD EPYC).", "r²SCAN relaxation of the superlattice (140 atoms): 332 s on 16 vCPUs (Intel Xeon)."]}